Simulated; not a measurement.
{"fragment": "CH3CCH", "formula": "C3H4", "face": "Cu(111)", "about": "Part of a network of reactions for the thermal atomic layer deposition of Cu on itself. The slab was cut from the crystal at rev-vdW-DF2's lattice (a = 3.608 Å), and is 6.2 Å thick, with its lowest 50% of atoms held. In rev-vdW-DF2's tests of this slab with Cl, CO and an adatom, a finer k-mesh than the energies' moved an energy of adsorption by up to 0.02 eV (1.4%), a wider cell (where the site was the same) by 0.03 eV (2.2%), and more held layers by 0.04 eV (3.0%), where the percentages are of those energies' mean size.", "method": "Plane-wave PAW DFT. rev-vdW-DF2 made the structures and vibrations, from starts that learned potentials proposed, and r²SCAN+rVV10, optB88-vdW and RPBE are single points on those structures. optB88-vdW is close kin to rev-vdW-DF2, so their agreement shows little, and RPBE has no dispersion, so it binds large fragments too weakly. A star marks what is adsorbed. Each fragment is alone in its cell on a clean face, where a film that grows is crowded and rough. Energies are electronic, with no zero-point energy unless they say so. The slab is Cu64, with its lowest 32 atoms held, in a cell of 0.90 nm² by 22.5 Å, with a dipole correction. Its k-mesh is 2×2 shifted for structures and 4×4 shifted for energies, which are extrapolated from a Gaussian smearing of 0.2 eV. Each energy had a search for lower electronic states. rev-vdW-DF2's also tested for a magnet, and the other methods have spin only where it found one. Free molecules and solids were relaxed in rev-vdW-DF2 too, in cells and meshes of their own, and each method has one cutoff for them and the slab. Atoms count as bonded within 1.22 times the sum of their covalent radii plus 0.1 Å, and hollows of different stacking aren't told apart. Wavenumbers are with the slab held still, so by the reduced mass the stretch of a bond to one of its atoms is too low, by up to about half where that atom is much the lighter.", "search": "The learned potential PET-MAD relaxed 112 starts, which were made by docking it at random sites. It then tried 64 changes to the lowest. Another learned potential relaxed 144 more starts. DFT relaxed 2 of the proposed structures.", "known_errors": ["Against 9 binding energies of H, O and small molecules on Ru, Rh and Ir, derived from measurements, the mean absolute error was 0.33 eV (29% of the mean size) in rev-vdW-DF2, 0.49 (43%) in r²SCAN+rVV10, 0.33 (29%) in optB88-vdW and 0.29 (25%) in RPBE. In rev-vdW-DF2, all of them were too strong. RPBE's error is mostly that of NH₃ and two alkanes, which it binds too weakly or not at all. In rev-vdW-DF2, 7 differences between them of over 0.2 eV (0.61 on average) were 25% off, and 100% had the right sign. So rev-vdW-DF2 missed our pass mark (0.2 eV and 25%, with differences under 50% off and 85% right in sign). Trends between faces are barely tested. No measured case had a halogen, a precursor or a large ligand, or was on Mo or a compound.", "A random 75 early fragments were searched again, about three times as hard and from another seed. In rev-vdW-DF2 that found a state over 0.1 eV lower (3% of a mean formation energy) in 6 of them, by at most 0.8 eV. The larger ones among them had had about 50 to 65 starts on PET-MAD, where later ones have 112."], "adsorption_energy_eV": {"reaction": "CH3CCH(g) → CH3CCH*", "rev-vdW-DF2": -1.36, "r²SCAN+rVV10": -1.79, "optB88-vdW": -1.25, "RPBE": -0.47, "range": "1.32 eV, 108% of their mean size (0.54 eV without RPBE)", "signs": "agree"}, "formation_energy_eV": {"reaction": "3 CH4(g) → CH3CCH* + 4 H2(g)", "rev-vdW-DF2": 3.47, "r²SCAN+rVV10": 3.52, "optB88-vdW": 3.52, "RPBE": 4.5, "range": "1.03 eV, 27% of their mean size (0.05 eV without RPBE)", "signs": "agree"}, "desorption": {"about": "Whole, by detailed balance with an ideal gas, assuming that every collision sticks with no barrier, on 15 sites a nm². It may react sooner. The adsorbate's atoms vibrate harmonically on a rigid slab, with imaginary modes and those under 50 cm⁻¹ raised to that, which understates the entropy of what is loosely bound.", "°C": [200, 300, 400], "rev-vdW-DF2_zero_point_change_on_adsorbing_eV": 0.03, "free_energy_of_adsorption_at_10_Pa_eV": {"rev-vdW-DF2": [-0.12, 0.13, 0.38], "r²SCAN+rVV10": [-0.55, -0.29, -0.04], "optB88-vdW": [-0.01, 0.24, 0.49], "RPBE": [0.77, 1.03, 1.28]}, "log10_rate_constant_per_s": {"rev-vdW-DF2": [2.8, 5.2, 6.9], "r²SCAN+rVV10": [-1.7, 1.5, 3.7], "optB88-vdW": [4.0, 6.2, 7.7], "RPBE": [12.3, 13.1, 13.6], "range": [14.0, 11.6, 9.9], "range_without_RPBE": [5.7, 4.7, 4.0]}}, "in_rev-vdW-DF2": {"bonded": "C to 3 Cu (×2)", "bonds_to_the_slab_Å": {"C1–Cu(s)": [2.04, 2.09, 2.09], "C3–Cu(s)": [2.06, 2.14, 2.14]}, "own_bonds_Å": {"C1–H2": 1.1, "C1–C3": 1.38, "C3–C4": 1.51, "C4–H5": 1.1, "C4–H6": 1.1, "C4–H7": 1.1}, "bader_charge_e": -0.6, "bader_charges_e": {"C1": -0.41, "H2": 0.05, "C3": -0.33, "C4": 0.03, "H5": 0.01, "H6": 0.02, "H7": 0.02}, "work_function_eV": {"clean": 5.02, "with_it": 4.45}, "d_band_centre_of_the_bonded_atoms_when_clean_eV": -2.44, "largest_move_of_a_slab_atom_Å": 0.17, "wavenumbers_cm-1": "57 90 159 222 270 327 349 546 780 895 985 993 1076 1322 1354 1411 1428 2914 2957 2991 3002", "structure_Å": "C1 0.00 0.00 1.46; H2 -0.51 0.29 2.39; C3 1.19 -0.69 1.54; C4 1.84 -1.06 2.85; H5 1.19 -0.79 3.70; H6 2.80 -0.53 2.96; H7 2.06 -2.13 2.90; Cu(s) -0.12 -1.57 0.09; Cu(s) -1.29 0.74 0.06; Cu(s) 1.29 0.89 0.09; Cu(s) 2.43 -1.40 0.05"}, "run_times": ["a search for a fragment's poses with the learned potential PET-MAD (71 atoms): 337 s on 16 vCPUs (AMD EPYC).", "relaxations with a learned potential, and not DFT (71 atoms): 14 s on one shared H100.", "rev-vdW-DF2 relaxation of a slab, 3 runs (64 to 71 atoms): 33 to 228 s each on 16 vCPUs (AMD EPYC).", "rev-vdW-DF2 single point on a slab, with a search for lower electronic states, 3 runs (64 to 71 atoms): 61 to 339 s each on 16 vCPUs (AMD EPYC, Intel Xeon).", "r²SCAN+rVV10 single point on a slab, with a search for lower electronic states, 2 runs (64 to 71 atoms): 156 to 161 s each on 16 vCPUs (AMD EPYC).", "optB88-vdW single point on a slab, with a search for lower electronic states, 2 runs (64 to 71 atoms): 51 to 76 s each on 16 vCPUs (AMD EPYC, Intel Xeon).", "RPBE single point on a slab, with a search for lower electronic states, 2 runs (64 to 71 atoms): 42 to 44 s each on 16 vCPUs (AMD EPYC).", "rev-vdW-DF2 force constants of an adsorbate by finite differences in the DFT code, 2 runs (71 atoms): 288 to 381 s each on 16 vCPUs (Intel Xeon)."]}